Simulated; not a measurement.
{"formula": "NaLa2InSe4", "space_group": "P2/m", "property": "spin–orbit splittings at the band edges", "method": {"name": "r²SCAN with spin–orbit coupling", "program": "dft", "known_error": "In our tests on 11 semiconductors with no atom heavier than tellurium, r²SCAN's split-off energies were typically 5% under the measured ones (in Carrier and Wei, arXiv:cond-mat/0403409), while its gaps are usually too narrow, and its spin splittings have had only one test against measurement (Sakano et al., arXiv:1205.3005)."}, "notes": ["The bands, and so the gap, were made self-consistent with spin–orbit coupling, with no atom moved.", "The crystal has an inversion, which with time reversal keeps every level twofold, so no band's spins are split.", "Coordinates of k are in the reciprocal axes of the conventional cell."], "caution": "The crystal's structure or ground state is in some doubt; see the notes after the results.", "values": {"r²SCAN_gap_without_the_coupling_eV": 0.95, "r²SCAN_gap_with_the_coupling_eV": 0.94, "valence_top_at": "zone-boundary point k = (0, 0, 0.5)", "conduction_bottom_at": "zone-boundary point k = (0.5, 0.5, −0.5)", "valence_spin_splitting_meV": 0, "valence_spin_splitting_coefficient_α_eV_Å": 0, "conduction_spin_splitting_meV": 0, "conduction_spin_splitting_coefficient_α_eV_Å": 0}, "structure": {"cell": {"a": 7.569, "b": 4.365, "c": 7.691, "beta": 109.26}, "sites": [["Na", "1a", 0, 0, 0], ["La", "1f", 0, 0.5, 0.5], ["La", "1g", 0.5, 0, 0.5], ["In", "1e", 0.5, 0.5, 0], ["Se", "2m", 0.2404, 0, 0.7255], ["Se", "2n", 0.2541, 0.5, 0.2698]], "relaxed_in": "r²SCAN+rVV10", "starting_structure": "a calculated one from the Alexandria database"}, "ground_state": {"method": "r²SCAN+rVV10", "program": "dft", "energy_above_hull_meV_per_atom": 77, "magnetic_order": "none"}, "notes_on_the_results": {"notes": ["Without the coupling, neither edge is a threefold level that lies clear of the other bands, so no split-off energy is given.", "The remaining notes are on the crystal's structure and ground state.", "At its size, the gap in r²SCAN+rVV10 is typically 20 to 40% too narrow, by our tests, and can be under half the real one."]}, "run_times": {"this_property": ["r²SCAN single point, 2 runs (8 atoms): 9 s (48 k-points) and 19 s (144 k-points) on 4 vCPUs (Intel Xeon).", "r²SCAN single point with band energies (8 atoms, 48 k-points, bands at 109 k-points): 12 s on 16 vCPUs (Intel Xeon).", "r²SCAN single point with band energies (8 atoms, 48 k-points, bands at 46 k-points): 23 s on 4 vCPUs (Intel Xeon).", "r²SCAN+SOC single point with band energies (8 atoms, 48 k-points, with a search for the band edges over many further k-points): 16 s on 16 vCPUs (Intel Xeon).", "Together these used 11 vCPU-minutes."]}}